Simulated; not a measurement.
{"formula": "CuAuSe4", "space_group": "P2_1/m", "property": "point defect", "of": {"defect": "Br on Se's site", "site": ["Se", "2e", 0.6541, 0.25, 0.0675]}, "method": {"name": "HSE06 supercell at one k-point, with the atoms held where r²SCAN left them after a search in PBEsol, and corrected for its size", "program": "VASP 6.6.1, with our DFT code for the band gap and the permittivities, and pydefect 0.10.1 for the correction"}, "notes": ["Only the nearest neighbours are listed, so longer bonds may be left out.", "A shallow level's depth isn't the hybrid's own, since the model takes its mass and permittivity from the study in r²SCAN.", "The remaining notes are on the crystal's structure and ground state.", "r²SCAN puts Cu's and Ag's filled d levels too high, so such a compound's gap is typically 0.6 to 1.1 eV too narrow, and can close."], "caution": "Some of these results are doubtful; see the notes after them.", "structure": {"cell": {"a": 4.488, "b": 7.453, "c": 8.124, "beta": 93.62}, "sites": [["Cu", "2e", 0.4605, 0.25, 0.3385], ["Au", "2a", 0, 0, 0], ["Se", "2e", 0.5676, 0.25, 0.632], ["Se", "2e", 0.6541, 0.25, 0.0675], ["Se", "4f", 0.1038, 0.4995, 0.3054]], "relaxed_in": "r²SCAN", "starting_structure": "a measured one from the Crystallography Open Database"}, "values": {"host_band_gap_eV": 0.48, "stable_charges": [1, 0], "further_charges_may_be_stable": true, "transition_levels": [{"charges": "+1/0", "above_valence_band_eV": 0.47, "below_conduction_band_eV": 0.02, "kind": "shallow donor"}]}, "ground_state": {"method": "r²SCAN", "program": "our DFT code", "energy_above_hull_meV_per_atom": 0, "magnetic_order": "none"}, "notes_on_the_results": {"notes": ["Charges from +1 to −3 were calculated, in a supercell of 48 atoms whose images lie 11.0 Å apart. There, at one mean-value k-point, away from Γ, VASP relaxed 23 defect structures with PBEsol, and then, with r²SCAN, the best at each charge that the defect held. A relaxation stops, often at its first step in the second functional, once it is predicted to gain under 4 meV more in the first or 8 meV in the second, and that gain is counted. One that runs out of steps may have up to 50 meV left. The size correction (after Kumagai and Oba) uses a static permittivity of 12 to 22 by axis. Of three sites it is on the one that is lowest at a charge of +1, by 0.14 and 0.15 eV in PBEsol. Its other charges were started only there, and on another site its levels may differ.", "VASP then ran HSE06 on two of the defect's structures and on the perfect cell, with the atoms held. Those are the states that were stable in r²SCAN or might become so, and the hybrid hasn't tested any other charge. The valence-band top is the perfect cell's highest level, moved by r²SCAN's step from its k-point to the true top, and the gap of 0.5 eV is HSE06's by our DFT code. These values leave out spin–orbit coupling, which widens the ground state's gap by 0.02 eV.", "As the Fermi level rises through the gap, the defect's charge goes from +1 to 0. (+1/0) is shallow: no deeper state of its electron was found, and a hydrogen-like model with a calculated band mass of 0.36 free-electron masses binds it by roughly 0.017 eV. No negative state was found to be stable in the gap.", "Counting from the valence-band top, the study from r²SCAN's energies, in the same gap, has (+1/0) shallow, about 0.017 eV from the conduction-band bottom by a hydrogen-like model.", "At a charge of +1, it has 2 Au at 2.59 Å and 1 Cu at 2.69 Å, where Se had 1 Cu at 2.42 Å and 2 Au at 2.51 Å.", "At a charge of −1 the extra electrons spread widely from each of the search's usual starting structures that settled in PBEsol, whose conduction band lies too low. So four distorted starting structures were relaxed again at a k-point where that band lies 0.17 eV higher. None gave a settled structure with those electrons localised in the gap. A DX centre isn't ruled out."], "on_the_method": {"known_error": "Twenty donors' levels were 0.13 eV from measured ones on average, but the eight deeper than 0.1 eV were 0.3 off and the worst 1.2."}}, "run_times": {"this_property": ["Our DFT code, r²SCAN single point (12 atoms, 45 k-points): 13 s on 4 vCPUs (Intel Xeon).", "Our DFT code, HSE06 single point with band energies (12 atoms, 54 k-points, bands at 8 k-points): 5.4 min on 16 vCPUs (Intel Xeon).", "Our DFT code, HSE06 single point (12 atoms, 54 k-points): 2.1 min on 16 vCPUs (Intel Xeon).", "Our DFT code, r²SCAN single point with band energies (12 atoms, 72 k-points, bands at 4 k-points): 19 s on 4 vCPUs (Intel Xeon).", "Our DFT code, r²SCAN DFPT Γ-point phonons, permittivity and Born charges with their ground state (12 atoms, 160 k-points, further k-points of its own for the field's response): 6.1 min on 16 vCPUs (AMD EPYC).", "pydefect, finite-size charge corrections, 25 runs: 2 to 4 s each on 4 vCPUs, summing to 70 s.", "Its runs, timed or not, include those on the perfect crystal, and the semilocal search for the defect's structures."]}}